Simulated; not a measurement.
{"formula": "SrPd2SbAs", "space_group": "I4/mmm", "property": "optical response and colour of a metal", "method": {"name": "r²SCAN", "program": "dft", "known_error": "In our tests on 21 metals, its reflectance near 633 nm missed the measured one by 4 percentage points in the median, but by 19 to 28 in copper, TiN and AuAl₂, and in an earlier test by 38 in VN."}, "notes": ["The spectrum is that of independent particles, without local fields or spin–orbit coupling. The free electrons' damping isn't calculated, but taken as 0.1 eV. The transitions between bands are smeared by 0.1 eV, and their lifetimes, which would smooth peaks and dips, are left out.", "A reflectance is a flat surface's at normal incidence, and the colour is that of its mirror reflection in daylight. They and ε are means over polarisations. The film is free-standing and has that mean ε, and the sunlight is AM1.5G. The sphere is far smaller than the wavelength, and a value for a range is a mean over photon energy.", "The lowest plasmon is taken as the first energy at which ε₁ rises through zero with an ε₂ under 2, or under 5 if that zero is sharp. The strongest peak of energy loss can lie far higher. Over 8 eV ε₁ often grazes zero, so the plasmon can be many eV wide, and another zero could have counted. Its energy hasn't been tested against measurement."], "values": {"unscreened_plasma_energy_of_free_electrons_eV": 3.89, "least_unscreened_plasma_energy_over_polarisations_eV": 2.07, "polarisation_of_plasmon_and_onset": "across c", "lowest_plasmon_eV": 12.94, "interband_onset_eV": null, "reflectance_percent": {"450 nm": 37, "550 nm": 46, "633 nm": 48, "650 nm": 50}, "permittivity_at_633_nm": {"ε1": -2.4, "ε2": 9.5}, "interband_ε2": {"0.5 eV": 48, "0.75 eV": 30, "1 eV": 33, "1.25 eV": 18, "1.5 eV": 16, "2 eV": 9.3, "3 eV": 8.3, "5 eV": 6.4}, "plasmonic_quality_−ε1/ε2_at_633_nm": 0.25, "colour_CIELAB": {"L*": 73, "a*": 0, "b*": 9, "C*": 9}, "sunlight_absorbed_by_an_opaque_piece_percent": 44, "daylight_through_a_10_nm_film_percent": 42, "width_of_hyperbolic_range_eV": 0.0, "absorption_of_a_small_sphere_in_water_um2_per_um3": {"400 to 700 nm": 26, "700 to 1350 nm": 7.4}, "mean_interband_ε2_from_800_to_2500_nm": 27}, "structure": {"cell": {"a": 4.548, "c": 21.164}, "sites": [["Sr", "4e", 0, 0, 0.1301], ["Pd", "4c", 0, 0.5, 0], ["Pd", "4e", 0, 0, 0.3024], ["Sb", "4e", 0, 0, 0.4279], ["As", "4d", 0, 0.5, 0.25]], "relaxed_in": "r²SCAN", "starting_structure": "a calculated one, made by putting other elements into a structure from the Materials Project or the Crystallography Open Database and relaxing it with the learned potential PET-OMat"}, "ground_state": {"method": "r²SCAN", "program": "dft", "energy_above_hull_meV_per_atom": 20, "magnetic_order": "none"}, "notes_on_the_results": {"notes": ["The free electrons' plasma energy is 3.89 eV (4.5 across c and 2.1 along c). The plasmon is given for light polarised across c, where the crystal conducts best. That polarisation's ε₁ first rises through zero at 2.76 eV, but with an ε₂ of 6.8 that is too damped to count as a plasmon. The lowest zero that is sharp, or has little loss, is the plasmon at 12.94 eV.", "For light polarised across c, the ε₂ of the transitions between bands is already over 1 at 0.3 eV, the lowest energy that is looked at, so no onset is given. A clear window, in which it stays under 1 just above the plasmon, is looked for only where the plasmon lies under 5 eV.", "At 633 nm, by axis, ε is −4.2 + 9.7i across c and 1.2 + 9.0i along c. Depending on the polarisation, it reflects 53% across c and 38% along c, a contrast of 15 points.", "The absorption of a small sphere of it in water has no strong, clear peak between 0.5 and 5 eV, but rises to 56 μm² per μm³ by 5 eV. The sphere's plasmon needs ε₁ near −3.5 and a small ε₂.", "From 1.91 eV to 2.75 eV, ε₁ is negative for one polarisation and positive for another, and that is the widest of several such stretches. But to count as hyperbolic it has to be larger in size than ε₂ in both, and no such range is 0.05 eV wide. Within that stretch it comes nearest at 2.08 eV, where ε is −3.4 + 9.6i across c and 2.9 + 10i along c.", "The remaining notes are on the crystal's structure and ground state.", "The crystal lies 20 meV per atom above another structure of this formula, one from OQMD in space group P4/nmm."]}, "run_times": {"this_property": ["r²SCAN single point with independent-particle optics (10 atoms, 256 k-points, 128-point k-mesh for the optics, 170 bands, k·p interpolation between the k-points): 2.4 min on 4 vCPUs (AMD EPYC)."]}}